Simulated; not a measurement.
{"formula": "(NH4)2ReI6", "space_group": "P4/mnc", "property": "Bader charges", "method": {"name": "r²SCAN+rVV10, with Bader's analysis of the density", "program": "our DFT code", "known_error": "In our tests on over 100 crystals, our DFT code's and VASP's mean charges of an element differed by 0.01 e in the median, and by about 0.3 e at most, in perchlorates, where our DFT code's match a calculation with all the electrons."}, "notes": ["A Bader charge is not an oxidation state: in a salt it's usually smaller, and in an alloy it also counts how the atoms share the space.", "Our own script averages the atoms' charges, and gives any maximum of the density on a bond between two like atoms of a non-metal or metalloid to those atoms.", "The values leave out spin–orbit coupling.", "The remaining notes are on the crystal's structure and ground state.", "Without a U, the gap in r²SCAN+rVV10 of a compound with moments on an open d shell can be several times too narrow.", "The magnetic orders were compared without spin–orbit coupling, which is strong on Re, and can change which is lowest.", "r²SCAN+rVV10 can choose the wrong magnetic order, or give one to a crystal that really has none."], "values": {"mean_charges_e": {"N": -1.13, "H": 0.48, "Re": 1.02, "I": -0.44}, "mean_basin_volumes_Å3": {"N": 16.3, "H": 3.4, "Re": 17.3, "I": 46.1}}, "structure": {"cell": {"a": 7.749, "c": 11.781}, "sites": [["N", "4d", 0, 0.5, 0.25], ["H", "16i", 0.0013, 0.3922, 0.1994], ["Re", "2a", 0, 0, 0], ["I", "4e", 0, 0, 0.233], ["I", "8h", 0.197, 0.2925, 0]], "relaxed_in": "r²SCAN+rVV10", "starting_structure": "a measured one from the Crystallography Open Database"}, "ground_state": {"method": "r²SCAN+rVV10", "program": "our DFT code", "energy_above_hull_meV_per_atom": 8, "magnetic_order": "antiferromagnetic"}, "run_times": {"this_property": ["Our DFT code, r²SCAN+rVV10 single point with Bader charges (34 atoms, 64 k-points, spin-polarised): 79 s on 16 vCPUs (Intel Xeon)."]}}